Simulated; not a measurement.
{"formula": "Tl4CePu3O12", "space_group": "C2/m", "property": "electric field gradients and quadrupole couplings", "method": {"name": "r²SCAN+U (U = 1 eV on Ce and 1 eV on Pu)", "program": "dft", "known_error": "In our tests on 74 crystals, none a known magnet or with a U, 83 quadrupole couplings lay typically 10% from the measured ones, but small ones can be far off, and in four salts with nearly degenerate d orbitals Fe's Mössbauer splittings were mostly 1.6 to 3 times too large."}, "notes": ["The gradients are for atoms at rest. Vzz is the tensor's principal value of largest size. A coupling is the size of eQVzz/h, for the isotope's tabulated quadrupole moment Q (Stone, IAEA, INDC(NDS)-0833, 2021). A site's number counts its element's sites in the structure's order.", "Spin–orbit coupling is left out, which can move the gradients at and beside Tl, Ce and Pu. In our tests it moved some heavy elements' by next to nothing, and Bi's in Bi₂Se₃ by over half.", "We haven't compared a gradient at Tl1, Tl2 and Tl3 with measurement, so the known error doesn't cover it.", "The gradients are those of the magnetic state, whose order, uneven filling of the orbitals or slight distortion can give a site a gradient or an asymmetry that the structure's symmetry forbids. Where it makes a site's atoms differ, the largest is given. An NQR line leaves out the hyperfine field of that order, which would split it.", "The remaining notes are on the crystal's structure and ground state.", "In our tests on UO₂, CeO₂ and CeF₃, the gap in r²SCAN+U was about 1 to 3 eV too narrow (against the measured gaps in Chen and Kaltsoyannis, J. Phys. Chem. C 126, 11426, 2022; Lukens et al., Chemical Science, 2023; and Itoh et al., Journal of Luminescence, 2009).", "With spin–orbit coupling a gap in r²SCAN+U is usually too narrow, so it needn't be nearer the real one than the gap without.", "r²SCAN+U can choose the wrong magnetic order, or give one to a crystal that really has none.", "With a U, an order of the f orbitals can distort a crystal far more than it really does."], "caution": "The crystal's structure or ground state is in some doubt; see the notes after the results.", "values": {"sites": {"Tl1": {"Vzz_1e21_V_per_m2": 2.62, "asymmetry": 0.11}, "Tl2": {"Vzz_1e21_V_per_m2": 3.28, "asymmetry": 0.1}, "Tl3": {"Vzz_1e21_V_per_m2": 2.8, "asymmetry": 0.35}, "Ce": {"Vzz_1e21_V_per_m2": null}, "Pu1": {"Vzz_1e21_V_per_m2": null}, "Pu2": {"Vzz_1e21_V_per_m2": null}, "O1": {"Vzz_1e21_V_per_m2": 4.67, "asymmetry": 0.01, "Vzz_axis": "along a (towards a neighbouring Pu)", "isotope": "17O", "quadrupole_coupling_size_MHz": 2.89, "highest_NQR_line_MHz": 0.867}, "O2": {"Vzz_1e21_V_per_m2": 4.58, "asymmetry": 0.1, "Vzz_axis": "along a (towards a neighbouring Pu)", "isotope": "17O", "quadrupole_coupling_size_MHz": 2.84, "highest_NQR_line_MHz": 0.85}, "O3": {"Vzz_1e21_V_per_m2": 4.76, "asymmetry": 0.52, "Vzz_axis": "towards a neighbouring Pu", "isotope": "17O", "quadrupole_coupling_size_MHz": 2.95, "highest_NQR_line_MHz": 0.844}, "O4": {"Vzz_1e21_V_per_m2": 2.77, "asymmetry": 0.26, "Vzz_axis": "along its bonds to Ce and Pu", "isotope": "17O", "quadrupole_coupling_size_MHz": 1.71, "highest_NQR_line_MHz": 0.507}}}, "structure": {"cell": {"a": 8.638, "b": 12.2, "c": 7.465, "beta": 125.17}, "sites": [["Tl", "2a", 0, 0, 0], ["Tl", "2b", 0, 0.5, 0], ["Tl", "4f", 0.25, 0.25, 0.5], ["Ce", "2c", 0, 0, 0.5], ["Pu", "2d", 0, 0.5, 0.5], ["Pu", "4e", 0.25, 0.25, 0], ["O", "4g", 0, 0.2501, 0], ["O", "4i", 0.2734, 0, 0.4974], ["O", "8j", 0.1247, 0.376, 0.7482], ["O", "8j", 0.1279, 0.1275, 0.755]], "relaxed_in": "r²SCAN+U (U = 1 eV on Ce and 1 eV on Pu)", "starting_structure": "a calculated one from the Alexandria database"}, "ground_state": {"method": "r²SCAN+U", "program": "dft", "energy_above_hull_meV_per_atom": 173, "magnetic_order": "antiferromagnetic"}, "notes_on_the_results": {"notes": ["In 10²¹ V/m², Vzz comes out as +16.5 (asymmetry 0.00) at Ce, +28.5 (asymmetry 0.10) at Pu1 and −4.83 (asymmetry 0.72) at Pu2. That isn't given as a value, since the f shell may be partly filled, and this calculation can't be relied on for which of its orbitals are filled.", "By Löwdin's projections, O1's p orbital along the axis of Vzz holds 1.49 electrons, and the two across it 1.64 each on average; O2's p orbital along the axis of Vzz holds 1.46 electrons, and the two across it 1.60 each on average; O3's p orbital along the axis of Vzz holds 1.48 electrons, and the two across it 1.63 each on average. These counts move charge from anions to cations, so they compare only between sites with like neighbours, and to about 0.03 electron. In our tests an imbalance of under 0.2 electron followed the gradient poorly.", "The remaining notes are on the crystal's structure and ground state.", "The crystal's structure is within 0.1 Å of space group I4/mmm.", "The crystal's relaxation began in space group Im-3m with 20 atoms in the primitive cell, and didn't keep that symmetry.", "The ground state's moments on plutonium are the spins alone, without the orbital moments that spin–orbit coupling brings. The real moments on plutonium, and their order, may be quite different, or they may vanish.", "The electrons with a U may settle in several states, and this is the lowest that a search found in this cell.", "The ground state's band edges weren't searched for again with spin–orbit coupling, so its gap with that may be too wide."]}, "run_times": {"this_property": ["r²SCAN+U single point with electric field gradients (40 atoms, 54 k-points, spin-polarised): 53 s on 16 vCPUs (AMD EPYC).", "r²SCAN+U single point (40 atoms, 54 k-points, spin-polarised): 59 s on 16 vCPUs (AMD EPYC).", "Together these used 30 vCPU-minutes."]}}